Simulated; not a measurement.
{"step": "Ru(hfac)2(CO)2* + O* → Ru(CF3C(O)CC(CF3)O)(hfac)(CO)2* + OH*", "covered_by": "O*, 8 in the cell, or 5.0 a nm²", "abbreviations": {"hfac": "hexafluoroacetylacetonate, C5HO2F6"}, "face": "Ru(0001)", "about": "Part of a network of reactions for the thermal atomic layer deposition of Ru on itself. The slab was cut from the crystal at rev-vdW-DF2's lattice (a = 2.711, c = 4.276 Å), and is 6.4 Å thick, with its lowest 50% of atoms held. In rev-vdW-DF2's tests of this slab with Cl, CO and an adatom, a finer k-mesh than the energies' moved an energy of adsorption by up to 0.01 eV (0.5%), a wider cell (where the site was the same) by 0.01 eV (0.6%), and more held layers by 0.07 eV (3.3%), where the percentages are of those energies' mean size.", "method": "Plane-wave PAW DFT in our DFT code. rev-vdW-DF2 made the structures and vibrations, from starts that learned potentials proposed, and r²SCAN+rVV10, optB88-vdW and RPBE are single points on those structures. optB88-vdW is close kin to rev-vdW-DF2, so their agreement shows little. RPBE has no dispersion, so it binds large fragments too weakly, to the slab and to each other. A star marks what is adsorbed. Energies are electronic, with no zero-point energy unless they say so. PET-MAD ran with D3 dispersion. The slab is Ru100, with its lowest 50 atoms held, in a cell of 1.59 nm² by 27.5 Å, with a dipole correction. Its k-mesh is 2×2 shifted for structures and 3×3 shifted for energies, which are extrapolated from a Gaussian smearing of 0.2 eV. Each energy had a search for lower electronic states. rev-vdW-DF2's also tested for a magnet, and the other methods have spin only where it found one. In a bond or a structure the slab's atoms are marked (s) and the layer's (l), and z is from the slab's highest atom under the layer alone. Atoms count as bonded within 1.22 times the sum of their covalent radii plus 0.1 Å, and hollows of different stacking aren't told apart. Wavenumbers are with the slab held still, so by the reduced mass the stretch of a bond to one of its atoms is too low, by up to about half where that atom is much the lighter. The layer is held still too, so the stretch of a heavy atom's bond to one of its light atoms can be several times too low. The layer's copies are spectators, and whatever the equation names is added to them. Every structure has that same count, which stay whole on the slab but are arranged anew, and its energy is taken against the layer alone, as its own search arranged it, which needn't be the lowest way. What is added can squeeze the spectators into the rest of a small cell, which can cost more than on a wide face at this coverage. Only a metal atom that is added, bare or in a complex, may bond to spectators, and not if one of its ligands is their like. Any other bond to one counts as another species, and so as another step. Whether such a layer would form, or last at a process's temperature, isn't tested here. Each reactant and product is at its lowest found, in a cell of its own with the whole layer. But Ru(hfac)2(CO)2* was sought by landing the free molecule, so a lower form may lie behind a barrier. A path may pass through such a form, and the values still count from the given one.", "the_layer_alone_in_rev-vdW-DF2": {"copies_by_their_bonds": {"O to 3 Ru": 8}}, "search": "The learned potential PET-MAD began 18 scans and 40 guesses with the bonds half made, tried tops in 64 further arrangements of the spectators, and refined the lowest. DFT tried 3 of its lowest paths, and a lower one may exist. Moves between sites, of the spectators too, are taken to be faster than the step.", "known_errors": ["Against 15 barriers of small molecules on Ru, Rh, Ir and NiAl, derived from measurements (three are those of functionals that match molecular beams, one of them RPBE), the mean absolute error was 0.41 eV (46% of the mean size) in rev-vdW-DF2, 0.50 (55%) in r²SCAN+rVV10, 0.35 (39%) in optB88-vdW and 0.16 (18%) in RPBE. On average rev-vdW-DF2 put the 7 from the gas 0.56 eV (77%) too low, the 5 splittings on the surface 0.29 eV (31%) too low and the 3 recombinations 0.28 eV (22%) too high. In rev-vdW-DF2, 29 differences between them of over 0.2 eV (0.87 on average) were 58% off, and 86% had the right sign. So rev-vdW-DF2 missed our pass mark (0.2 eV and 25%, with differences under 50% off and 85% right in sign). RPBE met it. Trends between faces are barely tested. No measured case had a halogen, a precursor or a large ligand, or was on Mo or a silicide.", "In all 26 whole reactions that were checked against tabulated enthalpies (of metal halides, carbonyls and RuO₄), all four methods put the way from the gaseous precursor to the film too far uphill, by a mean 1.6 to 1.9 eV a molecule (47% to 57% of the mean size). Their spread doesn't show this error, and how it's shared among the steps is unknown.", "That check is of clean faces. Among spectators only two values were checked, water's binding among O on Ru and CO's barrier to burning among O on Rh (with 0.44 of a layer, against the measured 0.5), and the mean absolute error was 0.18 eV (20% of the mean size) in rev-vdW-DF2, 0.33 (37%) in r²SCAN+rVV10, 0.18 (21%) in optB88-vdW and 0.27 (30%) in RPBE. These are too few for a pass.", "A lower arrangement may exist. A fragment that is no step's reactant has seldom had such a start.", "Of 161 random states and tops on covered faces, a search twice as long from another seed found one lower by over 0.1 eV for 29 (18%), by 1.12 eV at most, and only a higher one for 25. It found one for 1 of the 2 that had none.", "In 14 random cases with no spin in the narrower cells, VASP's r²SCAN+rVV10 gave the saddles' heights over their two ends within 0.008 eV of this program's on average (1.0% of their mean size), and 0.04 eV at worst."], "outcome": "The top is a saddle that was converged on DFT's forces, with a negative curvature along its mode. DFT relaxations from its two sides gave the structures before and after it. Those could stop at 0.05 eV/Å, so either may be a shelf and no true minimum.", "top_above_the_reactants_eV": {"covered": {"rev-vdW-DF2": 1.98, "r²SCAN+rVV10": 2.15, "optB88-vdW": 1.99, "RPBE": 1.98, "range": "0.17 eV, 8% of their mean size (0.17 eV without RPBE)"}, "clean": {"rev-vdW-DF2": 2.32, "r²SCAN+rVV10": 2.7, "optB88-vdW": 2.45, "RPBE": 1.65}}, "rise_of_the_top_from_the_clean_face_eV": {"rev-vdW-DF2": 1.3, "r²SCAN+rVV10": 1.33, "optB88-vdW": 1.25, "RPBE": 1.5, "range": "0.25 eV, 19% of their mean size (0.08 eV without RPBE)", "signs": "agree"}, "rates": {"about": "By transition-state theory, at kT/h over the highest in free energy of the top and the two sides, with no tunnelling, diffusion or count of equivalent paths. Where two fragments meet, a constant is per site, and is to be multiplied by both coverages. The adsorbate's atoms vibrate harmonically on a rigid slab, with imaginary modes and those under 50 cm⁻¹ raised to that, which understates the entropy of what is loosely bound. They leave out the layer's own vibrations and the entropy of its arrangements. The products apart have no energy here, so no rise to them is counted.", "°C": [200, 300, 400], "forward": {"rev-vdW-DF2_zero_point_change_to_the_top_eV": -0.17, "rev-vdW-DF2_prefactor_over_the_top_at_300_°C_per_s": "1.2e+13", "log10_rate_constant_per_s": {"rev-vdW-DF2": [-6.2, -2.8, -0.4], "r²SCAN+rVV10": [-8.1, -4.3, -1.7], "optB88-vdW": [-6.3, -2.9, -0.4], "RPBE": [-6.3, -2.8, -0.4], "range": [1.9, 1.5, 1.3], "range_without_RPBE": [1.9, 1.5, 1.3]}}}, "in_rev-vdW-DF2": {"apart": {"Ru(hfac)2(CO)2*": "Ru to 1 Ru; C to 2 Ru; O to 1 Ru (×3); C to 1 Ru (×3); F to 1 Ru", "O*": "O to 3 Ru"}, "along_the_path": {"before": {"eV_against_the_top_on_the_structures_mesh": -1.75, "parting_C22–H23_Å": 1.09, "forming_H23–O34_Å": 2.69, "bonded": "Ru to 1 Ru; C to 2 Ru; O to 1 Ru (×3); C to 1 Ru (×3); F to 1 Ru; O to 3 Ru"}, "top": {"eV_against_the_top_on_the_structures_mesh": 0.0, "parting_C22–H23_Å": 1.58, "forming_H23–O34_Å": 1.11, "bonded": "Ru to 1 Ru; C to 2 Ru; O to 1 Ru (×3); C to 1 Ru (×3); F to 1 Ru; O to 2 Ru"}, "after": {"eV_against_the_top_on_the_structures_mesh": -0.07, "parting_C22–H23_Å": 2.27, "forming_H23–O34_Å": 0.99, "bonded": "Ru to 1 Ru; C to 2 Ru; O to 1 Ru (×3); C to 1 Ru (×3); F to 1 Ru; O to 2 Ru"}}, "at_the_top": {"bonds_to_the_slab_Å": {"Ru1–Ru(s)": [2.92], "C2–Ru(s)": [1.94, 2.53], "O3–Ru(s)": [2.29], "O20–Ru(s)": [2.07], "C21–Ru(s)": [2.27], "C22–Ru(s)": [2.13], "C24–Ru(s)": [2.29], "O25–Ru(s)": [2.09], "F28–Ru(s)": [2.34], "O34–Ru(s)": [2.02, 2.12]}, "own_bonds_Å": {"Ru1–C2": 2.11, "C2–O3": 1.22, "Ru1–C4": 1.86, "C4–O5": 1.15, "Ru1–O6": 2.05, "O6–C7": 1.27, "C7–C8": 1.4, "C8–C10": 1.39, "Ru1–O11": 2.05, "C10–O11": 1.27, "C10–C12": 1.54, "C12–F13": 1.35, "C12–F14": 1.34, "C12–F15": 1.35, "C7–C16": 1.54, "C16–F17": 1.34, "C16–F18": 1.35, "C16–F19": 1.35, "Ru1–O20": 2.11, "O20–C21": 1.43, "C21–C22": 1.46, "C22–C24": 1.42, "Ru1–O25": 2.15, "C24–O25": 1.4, "C24–C26": 1.54, "C26–F27": 1.34, "C26–F28": 1.41, "C26–F29": 1.33, "C21–C30": 1.54, "C30–F31": 1.35, "C30–F32": 1.36, "C30–F33": 1.35}, "bader_charge_e": -1.97, "bader_charges_e": {"Ru1": 1.25, "C2": 0.59, "O3": -1.08, "C4": 1.01, "O5": -1.07, "O6": -1.04, "C7": 0.8, "C8": -0.0, "C10": 0.79, "O11": -1.04, "C12": 1.79, "F13": -0.61, "F14": -0.61, "F15": -0.62, "C16": 1.79, "F17": -0.61, "F18": -0.62, "F19": -0.61, "O20": -0.97, "C21": 0.36, "C22": -0.25, "C24": 0.41, "O25": -1.01, "C26": 1.71, "F27": -0.62, "F28": -0.61, "F29": -0.62, "C30": 1.75, "F31": -0.62, "F32": -0.64, "F33": -0.64, "O34": -0.92}, "work_function_eV": {"the_layer_alone": 5.69, "with_it": 5.74}, "wavenumbers_cm-1": "562i 24 25 28 31 37 48 50 59 63 72 72 77 90 103 109 114 117 127 138 147 165 171 192 206 223 226 233 249 252 255 271 280 294 302 324 326 334 347 376 381 396 399 429 438 463 467 489 492 492 503 506 512 512 519 533 539 545 568 582 584 603 611 619 640 669 690 701 722 730 746 752 800 818 835 897 913 934 978 1055 1072 1077 1095 1098 1106 1125 1134 1139 1153 1166 1191 1204 1216 1281 1351 1359 1442 1525 1527 1573 2027 3158", "to_the_nearest_spectators_Å": ["O20–O(l) 2.86", "O34–O(l) 3.02", "F28–O(l) 3.05"], "structure_Å": "Ru1 0.00 0.00 2.71; C2 -1.73 0.69 1.71; O3 -2.86 0.94 2.10; C4 -1.41 -0.79 3.63; O5 -2.22 -1.35 4.23; O6 -0.20 1.91 3.42; C7 0.22 2.30 4.55; C8 0.87 1.56 5.54; H9 1.11 2.05 6.48; C10 1.27 0.24 5.36; O11 1.14 -0.51 4.34; C12 2.00 -0.49 6.52; F13 1.15 -1.39 7.07; F14 3.08 -1.15 6.07; F15 2.39 0.36 7.49; C16 -0.03 3.81 4.77; F17 -1.28 4.14 4.42; F18 0.16 4.16 6.06; F19 0.83 4.53 4.02; O20 0.49 -1.87 1.85; C21 1.70 -2.61 1.97; C22 2.90 -1.80 2.01; H23 4.35 -2.41 2.01; C24 2.97 -0.38 2.06; O25 1.94 0.55 1.96; C26 4.10 0.25 2.89; F27 3.60 0.89 3.97; F28 4.78 1.26 2.18; F29 5.03 -0.60 3.30; C30 1.58 -3.70 3.06; F31 1.54 -3.18 4.30; F32 0.44 -4.43 2.91; F33 2.64 -4.54 3.01; O34 5.32 -2.76 1.57; Ru(s) -0.77 0.88 0.03; Ru(s) -3.48 0.95 -0.11; Ru(s) 0.55 -1.42 -0.17; Ru(s) 1.91 -3.69 -0.02; Ru(s) 3.26 -1.29 -0.02; Ru(s) 1.91 0.94 -0.10; Ru(s) 4.64 1.00 -0.14; Ru(s) 4.69 -3.74 -0.08; Ru(s) 5.90 -1.43 0.03; O(l) -2.07 -2.93 1.14; O(l) 7.29 -0.51 1.19; O(l) 4.64 4.13 1.15"}}, "notes": ["Some of the clean face's values are from a cell of another width."], "run_times": ["a search for a fragment's layers with the learned potential PET-MAD (137 atoms): 3,325 s on 16 vCPUs (AMD EPYC).", "anneals by molecular dynamics, and relaxations with a learned potential, and not DFT (108 atoms): 91 s on one shared H100.", "relaxations with a learned potential, and not DFT (108 atoms): 1 s on one shared H100.", "rev-vdW-DF2 relaxation of a slab in our DFT code, 4 runs (108 atoms): 76 to 169 s each on 16 vCPUs (AMD EPYC).", "rev-vdW-DF2 single point on a slab in our DFT code, with a search for lower electronic states, 3 runs (108 atoms): 48 to 780 s each on 16 vCPUs (AMD EPYC).", "a search for a fragment's poses with the learned potential PET-MAD (133 atoms): 2,227 s on 16 vCPUs (AMD EPYC).", "a search for a step's saddles with the learned potential PET-MAD, 2 runs (134 to 142 atoms): 1,068 to 1,820 s each on 16 vCPUs (Intel Xeon).", "a search for a fragment's poses among spectators with the learned potential PET-MAD (141 atoms): 2,974 s on 16 vCPUs (Intel Xeon).", "rev-vdW-DF2 search for a saddle and its ends in our DFT code, with the learned potential PET-MAD choosing the steps (142 atoms): 2,453 s on 16 vCPUs (AMD EPYC).", "r²SCAN+rVV10 single point on a slab in our DFT code, with a search for lower electronic states, 2 runs (108 to 142 atoms): 284 to 657 s each on 16 vCPUs (AMD EPYC).", "optB88-vdW single point on a slab in our DFT code, with a search for lower electronic states, 2 runs (108 to 142 atoms): 93 to 245 s each on 16 vCPUs (AMD EPYC, Intel Xeon).", "RPBE single point on a slab in our DFT code, with a search for lower electronic states, 2 runs (108 to 142 atoms): 75 to 193 s each on 16 vCPUs (AMD EPYC, Intel Xeon).", "a run of our DFT code that needed more memory (142 atoms): 377 s on 16 vCPUs (Intel Xeon).", "rev-vdW-DF2 single point on a slab in our DFT code, with a search for lower electronic states (142 atoms): 1,815 s on 32 vCPUs (Intel Xeon).", "rev-vdW-DF2 force constants of an adsorbate by finite differences in our DFT code, 6 runs (142 atoms): 1,368 to 3,982 s each on 16 vCPUs (AMD EPYC, Intel Xeon)."]}